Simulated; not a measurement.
{"material": "amorphous Zr₀.₉Hf₀.₁O₂ on monolayer MoTe₂", "family": "amorphous insulators on monolayer channels", "design": {"channel": "MoTe2", "host": "Zr", "guest": "Hf", "share": 0.1, "nitrogen": 0}, "what": "one cell of amorphous Zr₀.₉Hf₀.₁O₂", "formula": "Hf3Zr30O66", "method": "Quenched from the melt with the learned potential PET-MAD, which also gave the vibrations, and relaxed with its cell in r²SCAN (our DFT code). The gap with vibrations is from one snapshot, so its difference from the gap at rest is noisy. A gap is at Γ. It passes over one filled level for every 20 anions, and up to as many empty ones that are spread over fewer than ten atoms. The optical permittivity is from r²SCAN in VASP.", "check_against_measurements": {"summary": "This method failed its check, against 20 barriers for holes by photoemission on MoS₂ and WS₂ of one or more layers. A change of insulator was 1.31 eV off (root mean square), where 0.5 was allowed and predicting no change gives 1.28. The values were 1.0 eV off, and the worst, one each of TiO₂ and ZnO, 2.5 eV. Three changes of channel on silica were 0.95 eV off, against 0.57. Six conduction edges by internal photoemission were from 0.4 eV too low to 1.4 eV too high. These figures are from before hydrogen was tethered to the anions in the melt. The channel's gap, which the barrier for electrons subtracts, is unchecked, as are the density, the permittivity and the bonds.", "properties": {}}, "caveats": ["By our own rule, a cell is partly crystallised if its cations' strongest Bragg peak is over half a perfect crystal's. Glassy ones have 0.15 to 0.4 of it, and some lie between.", "The hybrid's gaps of these glasses can miss those of real films by about 2 eV either way. Silica's is 9.9 eV against a measured 8.9 (Afanas'ev and Stesmans, 2000)."], "quench_ps": 14.1, "partly_crystallised": false, "density_g_cm3": 5.469, "optical_permittivity_zz": 4.433, "gap_ev": {"r2scan": 4.188, "hse06": 5.262, "dielectric_dependent_pbe0": 5.797, "dielectric_dependent_pbe0_with_vibrations": 5.249}, "cations": {"Hf": {"anions_around": 6.0, "median_bond_angstrom": 2.072}, "Zr": {"anions_around": 6.367, "median_bond_angstrom": 2.13}}, "largest_force_left_ev_angstrom": 0.047, "structure_from_learned_potential": {"lattice_angstrom": [[10.946, 0.0, 0.0], [0.0, 10.946, 0.0], [0.0, 0.0, 10.946]], "sites_fractional": [["O", 0.531, 0.5796, 0.8593], ["Zr", 0.3634, 0.7542, 0.5404], ["Zr", 0.4483, 0.1727, 0.7536], ["O", 0.3089, 0.1474, 0.6328], ["O", 0.8299, 0.4929, 0.7567], ["O", 0.3068, 0.9784, 0.2793], ["O", 0.2797, 0.613, 0.1994], ["Zr", 0.4528, 0.396, 0.5178], ["O", 0.1663, 0.804, 0.1914], ["O", 0.942, 0.7259, 0.8602], ["Zr", 0.0653, 0.7826, 0.7467], ["O", 0.5163, 0.6575, 0.1857], ["O", 0.8024, 0.4323, 0.5201], ["O", 0.4523, 0.795, 0.7141], ["O", 0.9131, 0.8346, 0.098], ["Zr", 0.6994, 0.4106, 0.3475], ["O", 0.9877, 0.896, 0.6154], ["O", 0.201, 0.6704, 0.46], ["Zr", 0.8225, 0.851, 0.9311], ["O", 0.0514, 0.3074, 0.9798], ["O", 0.5791, 0.525, 0.4531], ["Zr", 0.1784, 0.2625, 0.6988], ["O", 0.588, 0.2809, 0.4171], ["O", 0.8388, 0.2418, 0.0606], ["Zr", 0.6004, 0.6979, 0.3614], ["O", 0.3725, 0.5619, 0.5955], ["O", 0.2747, 0.9098, 0.5551], ["O", 0.8605, 0.0017, 0.3151], ["Zr", 0.3287, 0.8482, 0.8443], ["O", 0.3335, 0.2379, 0.1556], ["Zr", 0.9018, 0.871, 0.4496], ["Zr", 0.122, 0.6371, 0.2905], ["O", 0.4271, 0.3696, 0.7121], ["O", 0.831, 0.1983, 0.5539], ["O", 0.0088, 0.6381, 0.6136], ["O", 0.9193, 0.9792, 0.8411], ["O", 0.0582, 0.1584, 0.7919], ["Zr", 0.8346, 0.6702, 0.1618], ["O", 0.262, 0.3639, 0.5194], ["O", 0.5552, 0.7865, 0.5176], ["O", 0.6719, 0.3825, 0.8704], ["Zr", 0.9571, 0.1407, 0.9496], ["Zr", 0.1629, 0.5237, 0.5758], ["O", 0.0738, 0.9515, 0.3891], ["O", 0.9925, 0.5709, 0.1665], ["Zr", 0.3568, 0.8028, 0.1853], ["Zr", 0.9733, 0.2957, 0.4569], ["O", 0.7279, 0.7067, 0.0099], ["Zr", 0.7058, 0.9882, 0.2218], ["Zr", 0.9329, 0.0717, 0.6746], ["O", 0.2895, 0.2314, 0.8591], ["Zr", 0.0362, 0.9292, 0.2056], ["O", 0.0978, 0.209, 0.3515], ["O", 0.6529, 0.9067, 0.8536], ["Zr", 0.7094, 0.5697, 0.8836], ["O", 0.4964, 0.9424, 0.1368], ["O", 0.8282, 0.1886, 0.7968], ["O", 0.391, 0.432, 0.3286], ["O", 0.3438, 0.1812, 0.3932], ["O", 0.0705, 0.141, 0.5644], ["Zr", 0.2153, 0.051, 0.4612], ["Zr", 0.4273, 0.5073, 0.1608], ["O", 0.0341, 0.3727, 0.6095], ["Zr", 0.6258, 0.8543, 0.6718], ["O", 0.5972, 0.145, 0.1392], ["Hf", 0.5671, 0.0167, 0.9778], ["O", 0.7261, 0.7015, 0.7311], ["Zr", 0.8343, 0.5996, 0.6033], ["Zr", 0.9549, 0.391, 0.1234], ["O", 0.8089, 0.4867, 0.0487], ["Hf", 0.2332, 0.3283, 0.3237], ["Zr", 0.7629, 0.3272, 0.7073], ["Zr", 0.4357, 0.1043, 0.2507], ["O", 0.5451, 0.0356, 0.6453], ["O", 0.6013, 0.2599, 0.6432], ["O", 0.7818, 0.7322, 0.4878], ["O", 0.7666, 0.9711, 0.5736], ["Zr", 0.6674, 0.2973, 0.0344], ["O", 0.7068, 0.8107, 0.2547], ["O", 0.4137, 0.7569, 0.3589], ["Zr", 0.3702, 0.5267, 0.7907], ["O", 0.9622, 0.7516, 0.3156], ["O", 0.3589, 0.7746, 0.0013], ["O", 0.1997, 0.4471, 0.7517], ["O", 0.0494, 0.0634, 0.0847], ["Hf", 0.2384, 0.3113, 0.0158], ["O", 0.2357, 0.6909, 0.7404], ["O", 0.0931, 0.4639, 0.3934], ["O", 0.7415, 0.5806, 0.2916], ["O", 0.5656, 0.1862, 0.9109], ["O", 0.1601, 0.9047, 0.8365], ["O", 0.7503, 0.9987, 0.0408], ["O", 0.8696, 0.3419, 0.2932], ["Zr", 0.6502, 0.1184, 0.5207], ["O", 0.3474, 0.4559, 0.9887], ["O", 0.5871, 0.0408, 0.3618], ["O", 0.1495, 0.3895, 0.1685], ["O", 0.5949, 0.4004, 0.1702], ["O", 0.4182, 0.0103, 0.8656]]}, "structure_after_r2scan": {"lattice_angstrom": [[10.947, 0.108, -0.023], [0.108, 11.128, 0.032], [-0.023, 0.032, 10.789]], "sites_fractional": [["O", 0.5234, 0.5772, 0.8762], ["Zr", 0.3635, 0.7514, 0.5424], ["Zr", 0.4489, 0.1703, 0.7501], ["O", 0.3063, 0.1443, 0.6309], ["O", 0.827, 0.4911, 0.7629], ["O", 0.3069, 0.9755, 0.2817], ["O", 0.2807, 0.6155, 0.1932], ["Zr", 0.4547, 0.3975, 0.5185], ["O", 0.1659, 0.805, 0.1944], ["O", 0.9431, 0.7323, 0.8507], ["Zr", 0.0723, 0.7783, 0.7404], ["O", 0.5188, 0.6567, 0.1831], ["O", 0.8, 0.4339, 0.525], ["O", 0.461, 0.7923, 0.7115], ["O", 0.9157, 0.832, 0.0981], ["Zr", 0.6989, 0.4141, 0.3458], ["O", 0.9895, 0.8975, 0.6175], ["O", 0.2, 0.6699, 0.4634], ["Zr", 0.8264, 0.8534, 0.9302], ["O", 0.0482, 0.3076, 0.9808], ["O", 0.5768, 0.5266, 0.4515], ["Zr", 0.1775, 0.2608, 0.6981], ["O", 0.5921, 0.2855, 0.4153], ["O", 0.8359, 0.2482, 0.0628], ["Zr", 0.5973, 0.6965, 0.3594], ["O", 0.3741, 0.5589, 0.595], ["O", 0.2729, 0.9053, 0.5584], ["O", 0.8577, 0.9957, 0.3131], ["Zr", 0.3332, 0.8493, 0.838], ["O", 0.3276, 0.2314, 0.1517], ["Zr", 0.9014, 0.8703, 0.4527], ["Zr", 0.1245, 0.6387, 0.2901], ["O", 0.4271, 0.3684, 0.7139], ["O", 0.8313, 0.2007, 0.5539], ["O", 0.0101, 0.6328, 0.6147], ["O", 0.9187, 0.9867, 0.8467], ["O", 0.0578, 0.1598, 0.7939], ["Zr", 0.8355, 0.6718, 0.1637], ["O", 0.2664, 0.3612, 0.5195], ["O", 0.5497, 0.8001, 0.5062], ["O", 0.6684, 0.3826, 0.8737], ["Zr", 0.955, 0.1447, 0.9525], ["Zr", 0.1644, 0.5197, 0.5729], ["O", 0.0727, 0.9547, 0.3907], ["O", 0.9949, 0.5728, 0.1698], ["Zr", 0.3554, 0.8037, 0.1845], ["Zr", 0.9725, 0.2942, 0.4577], ["O", 0.7304, 0.7126, 0.0085], ["Zr", 0.7001, 0.9836, 0.2223], ["Zr", 0.9343, 0.0726, 0.6765], ["O", 0.2898, 0.2304, 0.8579], ["Zr", 0.0341, 0.9294, 0.2069], ["O", 0.0991, 0.2127, 0.3513], ["O", 0.6583, 0.9077, 0.8461], ["Zr", 0.7035, 0.5704, 0.8906], ["O", 0.4997, 0.9396, 0.1376], ["O", 0.8278, 0.1922, 0.7975], ["O", 0.3907, 0.4289, 0.3229], ["O", 0.3438, 0.1777, 0.3919], ["O", 0.0703, 0.1406, 0.565], ["Zr", 0.2167, 0.0489, 0.462], ["Zr", 0.4275, 0.5107, 0.1557], ["O", 0.0356, 0.3721, 0.6085], ["Zr", 0.6346, 0.8491, 0.6615], ["O", 0.591, 0.1417, 0.1361], ["Hf", 0.5674, 0.0122, 0.9728], ["O", 0.7157, 0.6917, 0.7346], ["Zr", 0.8349, 0.5967, 0.6094], ["Zr", 0.9553, 0.3968, 0.1236], ["O", 0.8144, 0.4991, 0.0503], ["Hf", 0.2347, 0.3274, 0.3233], ["Zr", 0.759, 0.3298, 0.709], ["Zr", 0.4314, 0.1008, 0.248], ["O", 0.5475, 0.037, 0.6419], ["O", 0.5993, 0.2602, 0.6421], ["O", 0.7778, 0.7418, 0.5073], ["O", 0.7701, 0.9762, 0.574], ["Zr", 0.6607, 0.2884, 0.0334], ["O", 0.7073, 0.8089, 0.2594], ["O", 0.4073, 0.747, 0.3574], ["Zr", 0.3684, 0.5233, 0.7937], ["O", 0.963, 0.751, 0.3217], ["O", 0.3586, 0.7795, 0.9994], ["O", 0.1993, 0.4454, 0.7528], ["O", 0.0481, 0.0632, 0.0877], ["Hf", 0.2353, 0.3117, 0.0138], ["O", 0.245, 0.6883, 0.7423], ["O", 0.0992, 0.4659, 0.3921], ["O", 0.7451, 0.5834, 0.298], ["O", 0.569, 0.179, 0.9042], ["O", 0.162, 0.9011, 0.8289], ["O", 0.7487, 0.9981, 0.0415], ["O", 0.8715, 0.3479, 0.2951], ["Zr", 0.6516, 0.1215, 0.5202], ["O", 0.3439, 0.4521, 0.988], ["O", 0.5865, 0.0458, 0.3613], ["O", 0.1502, 0.3929, 0.1666], ["O", 0.5975, 0.4015, 0.1666], ["O", 0.418, 0.0096, 0.8621]]}, "run_times": ["r²SCAN and HSE06 on the channel in our DFT code, 2 runs (3 to 12 atoms): 17 to 235 s each on 16 vCPUs (AMD EPYC, Intel Xeon).", "melt, quench and vibrations of the glass with PET-MAD, 6 runs (99 atoms): 2,124 to 2,845 s each on 4 vCPUs (AMD EPYC).", "r²SCAN relaxation of the glass in our DFT code, 6 runs (99 atoms): 138 to 307 s each on 16 vCPUs (AMD EPYC).", "levels of the glass in our DFT code, once with HSE06 and twice with dielectric-dependent PBE0, 6 runs (99 atoms): 221 to 571 s each on 16 vCPUs (AMD EPYC, Intel Xeon).", "melt and quench of the film with PET-MAD, 16 runs (150 atoms): 2,402 to 4,695 s each on 4 vCPUs (AMD EPYC).", "relaxation of the sheet on the film with PET-MAD and D3, 16 runs (186 atoms): 472 to 1,298 s each on 4 vCPUs (AMD EPYC).", "r²SCAN+rVV10 relaxation of the stack in our DFT code, 16 runs (186 atoms): 109 to 322 s each on 16 vCPUs (AMD EPYC, Intel Xeon)."]}